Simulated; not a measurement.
{"formula": "Sc2RhPt9", "space_group": "P4/mmm", "property": "magnetic ground state among collinear orders", "method": {"name": "r²SCAN", "program": "dft", "known_error": "On metals with no moment on V to Ni or in an f shell in our tests, it told rightly whether a magnet has a net moment or is an antiferromagnet in 4 of 7, gave moments to 7 of 18 that have no magnetic order, and made weak magnets' moments several times too large. Its competing phases and elements may have used any of our builds. Put on one zero, their energies agreed within 0.13 meV per atom in nine of ten, but about one magnetic run in fifty ended in another state."}, "notes": ["The moments are spins alone, and a site's is that within a sphere whose radius is about 0.4 of its atom's shortest bond.", "A label such as Pt1 counts that element's sites, in the structure's order.", "The values with spin–orbit coupling rest on a further run, with no atom moved and the spins started along c. All the others leave it out.", "The magnetic orders were compared without spin–orbit coupling, which is strong on Rh, and can change which is lowest.", "r²SCAN can give a metal moments that are too large, or that the real one lacks, and can choose the wrong order."], "caution": "Some of these results are doubtful; see the notes after them.", "values": {"magnetic_order": "ferromagnetic", "kind_of_order_is_decided_in_this_method": true, "net_moment_μB_per_formula_unit": 2.47, "magnetisation_T": 0.15, "site_moments_μB": {"Rh": 1.07, "Pt1": 0.28, "Pt2": 0.05, "Pt3": 0.07, "Pt4": 0.24}, "spin_polarisation_at_fermi_level_percent": -17, "with_spin_orbit": {"sizes_of_spin_moments_μB": {"Rh": 0.87, "Pt": {"from": 0.05, "to": 0.2}}, "net_spin_moment_μB_per_formula_unit": 1.98}, "without_it_on_the_same_k_points": {"sizes_of_spin_moments_μB": {"Rh": 1.03, "Pt": {"from": 0.07, "to": 0.27}}, "net_spin_moment_μB_per_formula_unit": 2.47}, "list_of_orders": [{"order": "parallel spins", "energy_meV_per_magnetic_atom": 0}, {"order": "spins opposed in none of the Rh–Rh pairs at 3.95 Å and all at 11.95 Å", "energy_meV_per_magnetic_atom": 6.1}, {"order": "spins opposed in all of the Rh–Rh pairs at 3.95 Å and none at 11.95 Å", "energy_meV_per_magnetic_atom": 31}, {"order": "spins opposed in 1/4 of the Rh–Rh pairs at 3.95 Å and none at 11.95 Å", "energy_meV_per_magnetic_atom": 31}]}, "structure": {"cell": {"a": 3.953, "c": 11.93}, "sites": [["Sc", "2g", 0, 0, 0.3327], ["Rh", "1a", 0, 0, 0], ["Pt", "1c", 0.5, 0.5, 0], ["Pt", "2e", 0, 0.5, 0.5], ["Pt", "2h", 0.5, 0.5, 0.3322], ["Pt", "4i", 0, 0.5, 0.1641]], "relaxed_in": "r²SCAN", "starting_structure": "a calculated one from the Alexandria database"}, "ground_state": {"method": "r²SCAN", "program": "dft", "energy_above_hull_meV_per_atom": 28}, "notes_on_the_results": {"notes": ["By their coarse meshes of k-points, the list's energies can be several meV off.", "The polarisation is averaged over about 0.1 eV, and is negative since it favours the minority spin.", "This is the lowest state found from eight collinear starts. The list's distances and energies, per Rh, are from rougher runs with fewer k-points, on the structure relaxed from parallel spins. With the two compared states relaxed and with the full k-points, the best other state lies 5.7 meV per Rh higher. The list leaves out further states, from +32 up."]}}